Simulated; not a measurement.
{"formula": "Ta2VRu3", "space_group": "Pmma", "property": "relaxed structure and formation energy", "method": {"name": "r²SCAN", "program": "dft", "known_error": "On magnetic metals in our tests, it missed measured formation enthalpies by 0.08 eV per atom and volumes by 2% on average. Its competing phases and elements may have used any of our builds. Put on one zero, their energies agreed within 0.13 meV per atom in nine of ten, but about one magnetic run in fifty ended in another state."}, "notes": ["A learned potential took the relaxation's first steps, and DFT finished it. No distortion of lower symmetry was looked for, except any that an order of spins or orbitals brings, so the crystal may be unstable against one.", "The values with spin–orbit coupling rest on a further run, with no atom moved and the spins started along c. All the others leave it out.", "The hull is built from a list of measured and predicted phases of these elements, in the same method. Most of those were relaxed by a learned potential and then loosely by DFT, which in a few left the potential's cell as it was.", "In our tests the cohesive energies of 22 transition metals missed by 0.4 eV per atom on average, and a compound carries its elements' errors in proportion.", "The states at the Fermi level are averaged over about 0.1 eV.", "A label such as Ru1 counts that element's sites, in the structure's order.", "The formation energy is relative to bcc Ta, bcc V and hcp Ru.", "Our list of phases has no other structure of this formula, so none was compared."], "caution": "Some of these results are doubtful; see the notes after them.", "values": {"formation_energy_eV_per_atom": -0.343, "energy_above_hull_meV_per_atom": 63, "cohesive_energy_eV_per_atom": 6.92, "band_gap_eV": 0.0, "states_at_fermi_level_per_eV_per_atom": 0.58, "unenhanced_sommerfeld_coefficient_mJ_per_K2_per_mol_of_atoms": 1.36, "density_g_per_cm3": 13.24, "volume_Å3_per_atom": 14.97, "magnetic_order": "ferromagnetic", "kind_of_order_is_decided_in_this_method": false, "net_moment_μB_per_formula_unit": 0.1, "formation_energy_with_spin_orbit_eV_per_atom": -0.349, "band_gap_with_spin_orbit_eV": 0.0, "states_at_fermi_level_with_spin_orbit_per_eV_per_atom": 0.58, "dimensions_of_bonding": 3, "is_polar": false, "nearest_neighbours_Å": {"V–Ru": 2.53, "Ta–Ru": 2.65}, "neighbours": {"Ta": "8 Ru at 2.65 to 2.85 Å, 4 Ta (1 at 2.81, 2 at 2.99 and 1 at 3.42 Å) and 2 V at 3.17 and 3.23 Å", "V": "8 Ru (4 at 2.53, 2 at 2.65 and 2 at 2.74 Å), 2 V at 2.99 Å and 4 Ta (2 at 3.17 and 2 at 3.23 Å)", "Ru1": "4 V (2 at 2.65 and 2 at 2.74 Å), 4 Ta at 2.73 Å and 6 Ru (2 at 2.99, 2 at 3.01 and 2 at 3.06 Å)", "Ru2": "2 V at 2.53 Å, 6 Ta (2 at 2.65, 2 at 2.75 and 2 at 2.85 Å) and 5 Ru at 2.99 to 3.12 Å"}, "lowest_mixture_of_other_formulas": [{"formula": "TaRu", "space_group": "P2/m", "share_of_atoms": 0.533, "formation_energy_eV_per_atom": -0.429, "structure_is_from": "our own calculations"}, {"formula": "Ta2VRu5", "space_group": "Pbam", "share_of_atoms": 0.267, "formation_energy_eV_per_atom": -0.384, "structure_is_by_analogy": true}, {"formula": "V2Ru", "space_group": "I4/mmm", "share_of_atoms": 0.2, "formation_energy_eV_per_atom": -0.374, "structure_is_from": "OQMD"}], "energy_above_that_mixture_meV_per_atom": 63}, "structure": {"cell": {"a": 13.422, "b": 2.988, "c": 4.48}, "sites": [["Ta", "4i", 0.0798, 0, 0.2024], ["V", "2e", 0.25, 0, 0.694], ["Ru", "2f", 0.25, 0.5, 0.1817], ["Ru", "4j", 0.0977, 0.5, 0.6886]], "relaxed_in": "r²SCAN", "before_relaxation": {"source": "a calculated one from the Open Quantum Materials Database", "space_group": "Pmma", "cell": {"a": 13.462, "b": 3.007, "c": 4.502}, "sites": [["Ta", "4i", 0.08, 0, 0.2024], ["V", "2e", 0.25, 0, 0.6948], ["Ru", "2f", 0.25, 0.5, 0.1809], ["Ru", "4j", 0.0978, 0.5, 0.6894]]}}, "notes_on_the_results": {"notes": ["The magnetic order is undecided, since the lowest states are too close to rank with confidence. DFT often gives a metal weak moments that the real one lacks, so this one's may not be real."]}, "run_times": {"relaxation_and_ground_state": ["The learned potential PET-OMat, first guess at the structure, which DFT may not use (12 atoms): 12 s on 4 vCPUs (AMD EPYC).", "r²SCAN single point, 9 runs (12 atoms): from 10 s (168 k-points, light settings) to 59 s (200 k-points, spin-polarised, light settings) on 4 vCPUs, summing to 4.8 min.", "r²SCAN single point, 11 runs (spin-polarised): from 12 s (24 atoms, 100 k-points, light settings) to 38 s (24 atoms, 96 k-points, light settings) on 16 vCPUs (AMD EPYC), summing to 4.4 min.", "r²SCAN relaxation, 3 runs (12 atoms): from 19 s (486 k-points, 4 steps) to 35 s (216 k-points, spin-polarised, 7 steps) on 16 vCPUs (AMD EPYC), summing to 88 s.", "r²SCAN single point with band energies (12 atoms, 486 k-points, bands at 219 k-points, spin-polarised): 34 s on 16 vCPUs (AMD EPYC).", "r²SCAN single point with density of states, 2 runs (12 atoms, 120 k-points, 960-point k-mesh for the density of states, spin-polarised): 24 to 25 s each on 16 vCPUs (AMD EPYC).", "r²SCAN+SOC single point with density of states (12 atoms, 120 k-points, 960-point k-mesh for the density of states): 1.8 min on 16 vCPUs (AMD EPYC).", "Together these used 2.8 vCPU-hours."]}}